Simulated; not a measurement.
{"formula": "SrPd(SO4)2", "space_group": "R-3", "property": "orbital make-up of the electronic states", "method": {"name": "r²SCAN, with Löwdin's projections of the states", "program": "our DFT code", "known_error": "In our tests on 61 crystals, our DFT code and VASP agreed within 0.05 eV on a centre and 1 point on a share nine times in ten, but another choice of orbitals often changes a share by 10 to 60% of itself, and typically moves a centre by 0.1 eV, or by 0.3 for an early metal's d and 0.7 for a metal's p."}, "notes": ["Our DFT code projects the states on free atoms' orbitals, made orthogonal by Löwdin's method, and our own script averages over energy, so counts and shares are approximate.", "A shell's centre is the mean energy of the middle 80% of its filled states, over all its element's atoms, and its marks are the means around their 10% and 90% points. Its count includes its share of the bonds, so a formally empty shell has one too.", "What a shell has below the lowest energy that is counted, as in the 2s bands of N, O and F, is left out, so its count can be short.", "Energies are from the valence-band top, and states are counted down to −12 eV. A shell may have gaps between its marks, so its centre is a mean and needn't be a level. Weight in a distant band can pull a mark far out, and the centre too.", "The shares of the highest filled and the lowest empty state are means over any states that are degenerate with them. Those within 0.3 eV can differ, since a flatter band nearby can outweigh that state.", "The rest of the states lies in shells that aren't named, such as most elements' outer s, or in no orbital, as between the atoms. Most metals' empty p shells aren't projected on, so their neighbours' counts and shares take in part of that weight.", "The empty d shell of Sr is projected on for the shares, and not for the counts.", "The d shell of Sr is wide enough to take in part of the neighbours' states, so its weight in the filled states can be too high.", "The remaining notes are on the crystal's structure and ground state.", "r²SCAN can choose the wrong magnetic order, or give one to a crystal that really has none."], "caution": "The crystal's structure or ground state is in some doubt; see the notes after the results.", "structure": {"cell": {"a": 4.862, "c": 21.516}, "sites": [["Sr", "3a", 0, 0, 0], ["Pd", "3b", 0, 0, 0.5], ["S", "6c", 0, 0, 0.2504], ["O", "6c", 0, 0, 0.3193], ["O", "18f", 0.0142, 0.2971, 0.7707]], "relaxed_in": "r²SCAN", "starting_structure": "a calculated one from the Alexandria database"}, "values": {"filled_shells": {"Pd 4d": {"electrons_per_atom": 8.4, "centre_eV": -1.8, "lower_mark_eV": -5.0, "upper_mark_eV": -0.4}, "S 3p": {"electrons_per_atom": 1.2, "centre_eV": -6.98, "lower_mark_eV": -7.6, "upper_mark_eV": -4.5}, "O 2p": {"electrons_per_atom": 4.9, "centre_eV": -3.77, "lower_mark_eV": -7.6, "upper_mark_eV": -1.2}}, "shares_within_0.3_eV_of_the_valence_band_top_percent": {"O 2p": 53, "Pd 4d": 41, "S 3p": 1, "the rest": 5}, "shares_within_0.3_eV_of_the_conduction_band_bottom_percent": {"Pd 4d": 71, "O 2p": 20, "S 3p": 1, "the rest": 7}, "shares_of_the_highest_filled_state_percent": {"O 2p": 56, "Pd 4d": 39, "the rest": 4}, "shares_of_the_lowest_empty_state_percent": {"Pd 4d": 74, "O 2p": 17, "S 3p": 2, "the rest": 7}}, "ground_state": {"method": "r²SCAN", "program": "our DFT code", "energy_above_hull_meV_per_atom": 39, "magnetic_order": "antiferromagnetic"}, "notes_on_the_results": {"notes": ["The remaining notes are on the crystal's structure and ground state.", "Without a U, the gap in r²SCAN of a compound with moments on an open d shell can be several times too narrow."]}, "run_times": {"this_property": ["Our DFT code, r²SCAN single point with density of states, 2 runs (24 atoms, 72 k-points, 672-point k-mesh for the density of states, spin-polarised): 79 s each on 16 vCPUs (AMD EPYC).", "Of these, the runs added for the analysis of the shells (methods run: r²SCAN) used 21 vCPU-minutes.", "Of these, the runs added for the analysis of the band edges (methods run: r²SCAN) used 21 vCPU-minutes.", "A calculation may also rest on runs that weren't added for it."]}}